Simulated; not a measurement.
{"formula": "Li2ZnCl4", "space_group": "Fd-3m", "property": "refractive index and optical absorption", "method": {"name": "r²SCAN by independent particles, moved to HSE06's gap, without excitons, local fields, phonons or spin–orbit coupling", "program": "dft", "known_error": "In our tests on 54 crystals with direct gaps over 1.2 eV, it missed the refractive index measured below the gap by 3% on average, while Abbe numbers were about a quarter too high, and absorption near the edge was often only half the measured."}, "notes": ["The onsets rest on HSE06's gap, which is too narrow in such halides, and leave out excitons, which lower a real edge and so take back part of that error. In our tests on five, that gap lay from 1.5 eV under the measured edge of absorption to 0.3 above it.", "The remaining notes are on the crystal's structure and ground state.", "The gap of a halide in r²SCAN is typically 25 to 35% too narrow, by our tests."], "values": {"refractive_index_at_long_wavelengths": 1.74, "electronic_permittivity": 3.01, "refractive_index_at_589_nm": 1.76, "abbe_number": 46, "onset_of_direct_absorption_at_1_per_μm_eV": 5.84, "onset_above_band_gap_eV": 0.02, "onset_of_direct_absorption_at_10_per_μm_eV": 6.62, "direct_absorption_at_589_nm_per_μm": 0, "efficiency_of_an_ideal_solar_cell_0.5_μm_thick_by_direct_absorption_percent": 0.0}, "structure": {"origin_choice": 2, "cell": {"a": 10.318}, "sites": [["Li", "16c", 0, 0, 0], ["Zn", "8b", 0.375, 0.375, 0.375], ["Cl", "32e", 0.247, 0.247, 0.247]], "relaxed_in": "r²SCAN", "starting_structure": "a measured one from the Crystallography Open Database"}, "ground_state": {"method": "r²SCAN", "program": "dft", "energy_above_hull_meV_per_atom": 0, "magnetic_order": "none"}, "notes_on_the_results": {"notes": ["Every transition is moved up by 0.87 eV, which makes the least direct gap 5.82 eV, as in HSE06. That is also its band gap.", "The transition across r²SCAN's least direct gap, at Γ, is allowed: its Kane energy 2|p|²/m is 5.20 eV, as a mean over polarisations. That is summed over the 3 transitions within about 0.03 eV of the lowest.", "Up to 13 eV, the mean ε₂, smoothed, has 5 peaks, of which the lowest in energy and the most prominent are 2.0 at 7.6 eV, 4.7 at 9.5 eV, 5.4 at 10.2 eV and 5.5 at 10.8 eV."]}, "run_times": {"this_property": ["HSE06 single point with band energies (14 atoms, 3×3×3 k-mesh, bands at 4 k-points): 16 s on 16 vCPUs (AMD EPYC).", "r²SCAN single point with independent-particle optics, 2 runs (14 atoms, 4×4×4 k-mesh): 10 s (1 k-point for the optics, 32 empty bands) and 63 s (54 empty bands) on 4 vCPUs (AMD EPYC).", "Together these used 9.1 vCPU-minutes."]}}